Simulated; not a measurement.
{"title": "XeF₂ breaking its Xe–F bond, on bare RuO₂(110)", "sort": "an etchant's dissociation", "process": "chemical etching, by neutral molecules or atoms in a vacuum, with no ions, light or solvent", "equation": "the surface + XeF₂(g) → 2 F (each on 1 Ru) + Xe (near the surface, with no covalent bond to it)", "notation": "A star marks an atom that is bound to the rest of the solid, a dot a dangling bond, and (g) one molecule or atom in the gas.", "surface": "bare RuO₂(110).", "molecules": ["XeF₂, xenon difluoride"], "series": [{"series": "A molecule breaks one of its bonds on a bare surface (the surface: bare RuO₂(110))", "what_changes": "the etchant", "here": "XeF₂"}, {"series": "A molecule breaks one of its bonds on a bare surface (the etchant: XeF₂)", "what_changes": "the surface and its site", "here": "bare RuO₂(110)"}], "method": {"slab": "The slab was cut from the bulk crystal, with 3 trilayers. The lowest is held at the bulk's places. For this record DFT relaxed all but the 36 held atoms of the slab's 108 (Ru₃₆O₇₂), in a periodic cell of 11.25 by 11.25 Å at 112° (1.18 nm²) that is 25 Å high.", "dft": "Plane-wave PAW DFT, with a cutoff of 570 eV (around which the plane waves fade out), a 3×3 mesh of k-points centred on Γ, Gaussian smearing of 0.2 eV and a dipole correction. Each gas is one molecule in a box, at the same cutoff. Structures were converged on r²SCAN+rVV10's own forces, to 0.03 eV/Å unless a doubt says otherwise, by our optimiser, in which a learned potential only chooses the next point. Each energy is then a single point with a search for lower electronic states, magnetic ones included. That search keeps the metal's magnetic order.", "search": "Paths were searched with the potential PET-MAD (PET-MAD-S 1.6, learned from r²SCAN without spin), with D3(BJ) added. From 1 choice of reacting atoms it relaxed 80 poses with the bonds half made, tried to climb from 16 of them to saddles, and drove the bonds from 10 other starts, and found 10 paths, repeats included. One of the lowest paths was then tried in DFT. A lower path, or another reaction altogether, may exist. Any barrier between the gas and the path's start wasn't searched for in DFT. Beside those counts, a second search from 40 new starts, with another learned potential, offered DFT one further path. The lowest product was sought from poses of the whole gas, and then by 388 relaxations in another learned potential, with the fragments set down at random sites or as in like cases' products. DFT relaxed 7 of the forms that those searches gave. The times that are listed leave out those searches' runs on the potentials.", "zero_point_terms": "They are harmonic, from the vibrations of 9 atoms at and around the reacting bonds, with all the others held.", "warnings": "The optimiser's points go through the program's interface for dynamics, which can warn of a trajectory's energy whenever the search jumps to an unrelated structure. A real change of electronic state at a given structure shows against its single point, and is then listed as a doubt."}, "known_errors": ["This sort of step hasn't been checked against measurements. Where 17 saddles from the same search were set against experiments, mostly for small molecules on silicon and metals, r²SCAN+rVV10's energy from the gas was off by 0.38 eV on average (70% of their mean size), and too low in 16. In a related check of 14 measured bonds of H, O, Cl and I atoms to metals, r²SCAN+rVV10 overbound by a mean 12% (28% in the four with a halogen), where RPBE erred by 5%.", "In a random 44 steps with a whole barrier, a harder search from another seed moved that by a mean 0.04 eV (3%), and lowered no highest saddle by over 0.05 eV, but in two it found only a barrier 0.3 or 0.5 eV (5 or 48%) higher. Of eight with a partial or stray path, it lowered one by 1.05 eV (75% of those barriers' mean). Of 11 with no barrier, it gave a saddle in one. ", "Energies are electronic ones, extrapolated to no smearing, with no zero-point, thermal or entropy terms and no spin–orbit coupling. They hold for this slab and coverage, and the slab's size wasn't varied for this case."], "reacting_bonds": {"mechanism_searched": "One Xe–F bond parts. The halves were drawn towards open atoms of the surface, but are free to end anywhere, or to part further.", "site_and_mechanism": "with only F drawn to Ru", "bonds_to_break": ["F110–Xe109"], "pairs_that_the_search_drew_together": ["Ru79–F110"]}, "outcome": "No barrier was found along this path. DFT followed it downhill to the reacted state. It starts 0.35 eV below the reactants apart, with the gas's nearest atom 3.4 Å from one of the surface's. The lowest product found with no other bond of the gas parted is F (on 1 Ru) + XeF (on 1 Ru by its Xe, 2.9 Å away).", "values": [{"quantity": "barrier from the path's start to its end", "definition": "No saddle was found, in r²SCAN+rVV10. The other methods didn't test that.", "eV": {"r²SCAN+rVV10": 0.0}}, {"quantity": "reaction energy", "definition": "The energy of the path's end less that of the reactants apart. It's negative where the step releases energy. The product is the minimum in which this path ends, and may not be the lowest.", "eV": {"r²SCAN+rVV10": -5.45, "rev-vdW-DF2": -4.94, "RPBE": -3.81}, "zero_point_term_to_add_eV": {"r²SCAN+rVV10": 0.05}}, {"quantity": "reaction energy to the lowest product found, with no further reaction", "definition": "The energy of the same bond's splitting, to the lowest product of a separate search over sites and conformers, which a learned potential proposed and DFT relaxed. No path to that product was calculated. This case's series take this value. In it Xe109 is bonded to F111 and Ru81; F110 is bonded to Ru79. The path's own product is lower, but has reacted further.", "eV": {"r²SCAN+rVV10": -2.03, "rev-vdW-DF2": -1.86, "RPBE": -1.09}}], "notes": ["In rev-vdW-DF2 the atoms' moments differ much from r²SCAN+rVV10's in the surface before the step and the path's end.", "In RPBE the atoms' moments differ much from r²SCAN+rVV10's in the surface before the step and the path's end."], "states": {"about": "All of these are r²SCAN+rVV10's, unless a key names another method. An atom's number is its place in the cell, and a bonded neighbour is any atom within about 1.3 times the sum of the covalent radii, which at a saddle can be a mere contact. Energies count from the surface before the step, with any arriving gas far away. Atoms' moments are Hirshfeld's. Where a molecule has no bound empty level, its LUMO is a state of its box. A d band's centre is taken from 10 eV below the Fermi level to 5 eV above. The dipole is the whole cell's, and is positive where its positive end is on top.", "in_order": [{"state": "the surface before the step", "is": "a minimum", "bonded_neighbours_Å": {"Ru79": "O67 1.85, O101 1.97, O93 1.97, O100 1.97, O91 1.97"}, "bader_charges_e": {"Ru79": 1.74}, "moments_muB": {"cell": 10.12, "Ru79": -0.88}, "work_function_eV": 5.67, "d_band_centres_from_the_fermi_level_eV": {"Ru79": -1.42}, "cell's_moment_by_method_muB": {"r²SCAN+rVV10": 10.1, "rev-vdW-DF2": 6.4, "RPBE": 7.6}, "dipole_e_Å": 0.07}, {"state": "the arriving gas", "is": "a molecule of XeF₂", "lengths_Å": {"F110–Xe109": 1.99}, "bonded_neighbours_Å": {"Xe109": "F110 1.99, F111 1.99", "F110": "Xe109 1.99"}, "bader_charges_e": {"Xe109": 1.21, "F110": -0.6}, "homo_lumo_gap_eV": {"r²SCAN+rVV10": 4.71}}, {"state": "the path's start", "is": "no minimum, but the point from which DFT's free relaxation began, as the potential's search placed it", "energy_eV": -0.35, "lengths_Å": {"F110–Xe109": 2.01, "Ru79–F110": 3.36}}, {"state": "the path's end", "is": "a minimum", "energy_eV": -5.45, "lengths_Å": {"F110–Xe109": 3.28, "Ru79–F110": 1.88}, "bonded_neighbours_Å": {"Ru79": "F110 1.88, O67 1.94, O93 1.98, O100 1.98, O101 1.99, O91 1.99", "Xe109": "Ru81 2.95", "F110": "Ru79 1.88"}, "bader_charges_e": {"Ru79": 1.98, "Xe109": 0.15, "F110": -0.59, "sum over the atoms from the gas": -1.02}, "moments_muB": {"cell": 9.28, "Ru79": -1.18, "Xe109": 0.0, "F110": -0.14}, "work_function_eV": 6.19, "dipole_e_Å": -0.26, "other_bonds_since_the_reactants": "Ru81–Xe109 and Ru84–F111 formed, and Xe109–F111 parted"}]}, "structures": {"about": "Positions in Å of the reacting groups and the atoms that hold them, with the vacuum along +z. The minima and saddles are r²SCAN+rVV10's. The slab is periodic in its plane, so two bonded atoms may be printed a cell apart.", "the path's start": "O67 7.88 6.10 11.59; Ru79 7.88 6.10 13.45; Ru81 5.31 7.84 13.42; Ru84 2.74 9.58 13.42; O91 9.84 6.22 13.62; O93 7.27 7.97 13.62; O100 5.92 5.97 13.62; O101 8.49 4.22 13.62; Xe109 7.47 7.90 18.06; F110 7.79 6.36 16.80; F111 7.13 9.38 19.33", "the path's end": "O67 7.89 6.10 11.61; Ru79 7.89 6.10 13.55; Ru81 5.32 7.84 13.44; Ru84 2.74 9.59 13.55; O91 9.87 6.22 13.58; O93 7.28 7.98 13.56; O100 5.91 5.97 13.56; O101 8.51 4.21 13.58; Xe109 5.32 7.85 16.39; F110 7.91 6.08 15.42; F111 2.73 9.60 15.42"}, "notes_on_the_results": {"doubts": ["This slab's lowest state is magnetic in r²SCAN+rVV10, and more weakly so in RPBE, which wasn't checked against a measurement."]}, "run_times": ["search for the step's paths with the learned potential PET-MAD and D3(BJ) (111 atoms): 579 s on 16 vCPUs (Intel Xeon).", "starts for a second search with the learned potential PET-MAD and D3(BJ) (111 atoms): 349 s on 8 vCPUs (Intel Xeon).", "searches for saddles and their ends with a learned potential, and not DFT (111 atoms): 46 s on one shared H100.", "single points on a second search's paths with the learned potential PET-MAD and D3(BJ) (111 atoms): 50 s on 4 vCPUs (AMD EPYC).", "r²SCAN+rVV10 relaxation, with the learned potential PET-MAD choosing the steps, 8 runs (108 to 111 atoms): 1,001 to 1,831 s each on 32 vCPUs (AMD EPYC 9755, Intel Xeon, Intel Xeon 6975P-C).", "r²SCAN+rVV10 single point, with a search for lower electronic states, 10 runs (108 to 111 atoms): 357 to 1,239 s each on 32 vCPUs (AMD EPYC, AMD EPYC 9755, Intel Xeon 6975P-C).", "r²SCAN+rVV10 relaxation of a molecule in the DFT code, with the learned potential PET-MAD choosing the steps (3 atoms): 23 s on 8 vCPUs (AMD EPYC).", "r²SCAN+rVV10 single point of a molecule in the DFT code, with a search for lower electronic states (3 atoms): 21 s on 8 vCPUs (AMD EPYC).", "r²SCAN+rVV10 search for saddles and their ends in the DFT code, with the learned potential PET-MAD choosing the steps (111 atoms): 6,759 s on 32 vCPUs (Intel Xeon).", "rev-vdW-DF2 single point, with a search for lower electronic states, 3 runs (108 to 111 atoms): 358 to 839 s each on 32 vCPUs (AMD EPYC, Intel Xeon, Intel Xeon 6975P-C).", "RPBE single point, with a search for lower electronic states, 3 runs (108 to 111 atoms): 225 to 447 s each on 32 vCPUs (AMD EPYC, AMD EPYC 9755).", "rev-vdW-DF2 single point of a molecule in the DFT code, with a search for lower electronic states (3 atoms): 26 s on 8 vCPUs (Intel Xeon).", "RPBE single point of a molecule in the DFT code, with a search for lower electronic states (3 atoms): 15 s on 8 vCPUs (Intel Xeon).", "r²SCAN+rVV10 force constants by finite differences in the DFT code, 2 runs (108 to 111 atoms): 2,368 to 2,979 s each on 32 vCPUs (AMD EPYC).", "r²SCAN+rVV10 force constants by finite differences in the DFT code (3 atoms): 111 s on 8 vCPUs (Intel Xeon)."]}